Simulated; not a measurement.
{"series": "A molecule breaks one of a surface atom's bonds (the etchant: HCl; the surface: α-cristobalite SiO₂(101) with 4.9 Cl per nm²; the site: 1; the bond: to *O (a back bond); the atom's end groups: Cl₂; the atom's bonds to the solid: 2; the earlier steps: 1 × HCl)", "what_changes": "the proton's relay", "about": "These values are gathered from the members' own records, and the series may have further members that aren't given here. A pair of members is compared in the methods that have both. The methods disagree on it if two put it in opposite orders, each by more than any stated margin, and it's otherwise too close to tell if one is within that margin. Signs are counted likewise. A percentage is null where the mean size is within the margin. Agreement between methods doesn't show that they're right.", "quantities": [{"quantity": "the barrier from the lowest earlier minimum on the surface to the saddle, in eV", "methods_and_checks": ["Plane-wave PAW DFT on slabs in VASP 6.6.1, with no zero-point terms. A learned potential proposed the structures, r²SCAN+rVV10 converged them, and any other method is a single point on those. Where 17 saddles from the same search were set against experiments, mostly for small molecules on silicon and metals, r²SCAN+rVV10's energy from the gas was off by 0.38 eV on average (70% of their mean size), and too low in 16. Against seven measured activation energies of eliminations from silanes, halodisilanes and germanes in the gas, r²SCAN+rVV10 with zero-point terms was off by 0.18 eV on average (8%), and missed our mark on the changes between like reactions (0.28 eV off, or about 100% of their mean size). On those molecules ωB97M-V (7%) and CCSD(T) (5%) met our marks. The highest step of one atom's removal didn't predict the measured activation energies of eight whole etches of Si and SiO₂, and missed our mark. Three of those, all by halogens or their atoms, had a stage for which no path to a stable product was found, and the other five were off by 0.8 eV on average (about 80%). These checks, and any counts of repeated searches, are from calculations in our DFT code, another code. The quickest 26 of 28 steps that were searched afresh in both codes had the same sort of outcome, though in one a search found only a part of the path. Their r²SCAN+rVV10 barriers and other energies differed by a mean 0.018 eV (under 2%), and by at most 0.05 eV but for two reaction energies (0.13 and 0.28 eV), whose searches probably found different products. The other 2 weren't compared. RPBE has no dispersion term, so can put a state that dispersion binds, as it does a large adsorbed molecule, far too high. The methods' agreement is therefore also counted without it. A value “on a cluster” is a hybrid's on the slab, corrected to the named method on a cluster that is cut from it, and so isn't independent of that hybrid's."], "members": [{"member": "H₂O", "r²SCAN+rVV10": 1.51, "CCSD(T) on a cluster": 1.84, "HSE06-D3(BJ)": 1.62, "rev-vdW-DF2": 1.46, "RPBE": 2.15, "ωB97M-V on a cluster": 1.7}, {"member": "none", "r²SCAN+rVV10": 1.56, "CCSD(T) on a cluster": 1.81, "HSE06-D3(BJ)": 1.6, "rev-vdW-DF2": 1.47, "RPBE": 1.69, "ωB97M-V on a cluster": 1.7}], "agreement": {"margin": 0.03, "all methods but CCSD(T) on a cluster and RPBE and ωB97M-V on a cluster": {"on_each_member's_sign": {"agree": 2, "disagree": 0}, "on_each_pair's_order": {"agree": 0, "disagree": 0, "too_close_to_tell": 1}}, "all methods": {"on_each_member's_sign": {"agree": 2, "disagree": 0}, "on_each_pair's_order": {"agree": 0, "disagree": 1}}, "HSE06-D3(BJ) against r²SCAN+rVV10": {"on_each_member's_sign": {"agree": 2, "disagree": 0}, "on_each_pair's_order": {"agree": 0, "disagree": 0, "too_close_to_tell": 1}, "mean_difference": 0.075, "mean_absolute_difference_as_percent_of_the_mean_size": 4.9, "mean_absolute_difference_in_changes_between_members_as_percent_of_their_mean_size": 140.0}, "rev-vdW-DF2 against r²SCAN+rVV10": {"on_each_member's_sign": {"agree": 2, "disagree": 0}, "on_each_pair's_order": {"agree": 0, "disagree": 0, "too_close_to_tell": 1}, "mean_difference": -0.07, "mean_absolute_difference_as_percent_of_the_mean_size": 4.6, "mean_absolute_difference_in_changes_between_members_as_percent_of_their_mean_size": 80.0}, "CCSD(T) on a cluster against r²SCAN+rVV10": {"on_each_member's_sign": {"agree": 2, "disagree": 0}, "on_each_pair's_order": {"agree": 0, "disagree": 0, "too_close_to_tell": 1}, "mean_difference": 0.29, "mean_absolute_difference_as_percent_of_the_mean_size": 18.9, "mean_absolute_difference_in_changes_between_members_as_percent_of_their_mean_size": 160.0}, "RPBE against r²SCAN+rVV10": {"on_each_member's_sign": {"agree": 2, "disagree": 0}, "on_each_pair's_order": {"agree": 0, "disagree": 1}, "mean_difference": 0.385, "mean_absolute_difference_as_percent_of_the_mean_size": 25.1, "mean_absolute_difference_in_changes_between_members_as_percent_of_their_mean_size": 1020.0}, "ωB97M-V on a cluster against r²SCAN+rVV10": {"on_each_member's_sign": {"agree": 2, "disagree": 0}, "on_each_pair's_order": {"agree": 0, "disagree": 0, "too_close_to_tell": 1}, "mean_difference": 0.165, "mean_absolute_difference_as_percent_of_the_mean_size": 10.7, "mean_absolute_difference_in_changes_between_members_as_percent_of_their_mean_size": 100.0}}}, {"quantity": "the largest rise on the whole way from the reactants to the products, any desorption included, in eV", "methods_and_checks": ["Plane-wave PAW DFT on slabs in VASP 6.6.1, with no zero-point terms. A learned potential proposed the structures, r²SCAN+rVV10 converged them, and any other method is a single point on those. Where 17 saddles from the same search were set against experiments, mostly for small molecules on silicon and metals, r²SCAN+rVV10's energy from the gas was off by 0.38 eV on average (70% of their mean size), and too low in 16. Against seven measured activation energies of eliminations from silanes, halodisilanes and germanes in the gas, r²SCAN+rVV10 with zero-point terms was off by 0.18 eV on average (8%), and missed our mark on the changes between like reactions (0.28 eV off, or about 100% of their mean size). On those molecules ωB97M-V (7%) and CCSD(T) (5%) met our marks. The highest step of one atom's removal didn't predict the measured activation energies of eight whole etches of Si and SiO₂, and missed our mark. Three of those, all by halogens or their atoms, had a stage for which no path to a stable product was found, and the other five were off by 0.8 eV on average (about 80%). These checks, and any counts of repeated searches, are from calculations in our DFT code, another code. The quickest 26 of 28 steps that were searched afresh in both codes had the same sort of outcome, though in one a search found only a part of the path. Their r²SCAN+rVV10 barriers and other energies differed by a mean 0.018 eV (under 2%), and by at most 0.05 eV but for two reaction energies (0.13 and 0.28 eV), whose searches probably found different products. The other 2 weren't compared. RPBE has no dispersion term, so can put a state that dispersion binds, as it does a large adsorbed molecule, far too high. The methods' agreement is therefore also counted without it. A value “on a cluster” is a hybrid's on the slab, corrected to the named method on a cluster that is cut from it, and so isn't independent of that hybrid's."], "members": [{"member": "H₂O", "r²SCAN+rVV10": 1.51, "CCSD(T) on a cluster": 1.84, "HSE06-D3(BJ)": 1.62, "rev-vdW-DF2": 1.46, "RPBE": 2.19, "ωB97M-V on a cluster": 1.7}, {"member": "none", "r²SCAN+rVV10": 1.56, "CCSD(T) on a cluster": 1.81, "HSE06-D3(BJ)": 1.6, "rev-vdW-DF2": 1.47, "RPBE": 2.02, "ωB97M-V on a cluster": 1.7}], "agreement": {"margin": 0.03, "all methods but CCSD(T) on a cluster and RPBE and ωB97M-V on a cluster": {"on_each_member's_sign": {"agree": 2, "disagree": 0}, "on_each_pair's_order": {"agree": 0, "disagree": 0, "too_close_to_tell": 1}}, "all methods": {"on_each_member's_sign": {"agree": 2, "disagree": 0}, "on_each_pair's_order": {"agree": 0, "disagree": 1}}, "HSE06-D3(BJ) against r²SCAN+rVV10": {"on_each_member's_sign": {"agree": 2, "disagree": 0}, "on_each_pair's_order": {"agree": 0, "disagree": 0, "too_close_to_tell": 1}, "mean_difference": 0.075, "mean_absolute_difference_as_percent_of_the_mean_size": 4.9, "mean_absolute_difference_in_changes_between_members_as_percent_of_their_mean_size": 140.0}, "rev-vdW-DF2 against r²SCAN+rVV10": {"on_each_member's_sign": {"agree": 2, "disagree": 0}, "on_each_pair's_order": {"agree": 0, "disagree": 0, "too_close_to_tell": 1}, "mean_difference": -0.07, "mean_absolute_difference_as_percent_of_the_mean_size": 4.6, "mean_absolute_difference_in_changes_between_members_as_percent_of_their_mean_size": 80.0}, "CCSD(T) on a cluster against r²SCAN+rVV10": {"on_each_member's_sign": {"agree": 2, "disagree": 0}, "on_each_pair's_order": {"agree": 0, "disagree": 0, "too_close_to_tell": 1}, "mean_difference": 0.29, "mean_absolute_difference_as_percent_of_the_mean_size": 18.9, "mean_absolute_difference_in_changes_between_members_as_percent_of_their_mean_size": 160.0}, "RPBE against r²SCAN+rVV10": {"on_each_member's_sign": {"agree": 2, "disagree": 0}, "on_each_pair's_order": {"agree": 0, "disagree": 1}, "mean_difference": 0.57, "mean_absolute_difference_as_percent_of_the_mean_size": 37.1, "mean_absolute_difference_in_changes_between_members_as_percent_of_their_mean_size": 440.0}, "ωB97M-V on a cluster against r²SCAN+rVV10": {"on_each_member's_sign": {"agree": 2, "disagree": 0}, "on_each_pair's_order": {"agree": 0, "disagree": 0, "too_close_to_tell": 1}, "mean_difference": 0.165, "mean_absolute_difference_as_percent_of_the_mean_size": 10.7, "mean_absolute_difference_in_changes_between_members_as_percent_of_their_mean_size": 100.0}}}, {"quantity": "the saddle's energy from the gas, in eV", "methods_and_checks": ["Plane-wave PAW DFT on slabs in VASP 6.6.1, with no zero-point terms. A learned potential proposed the structures, r²SCAN+rVV10 converged them, and any other method is a single point on those. Where 17 saddles from the same search were set against experiments, mostly for small molecules on silicon and metals, r²SCAN+rVV10's energy from the gas was off by 0.38 eV on average (70% of their mean size), and too low in 16. Against seven measured activation energies of eliminations from silanes, halodisilanes and germanes in the gas, r²SCAN+rVV10 with zero-point terms was off by 0.18 eV on average (8%), and missed our mark on the changes between like reactions (0.28 eV off, or about 100% of their mean size). On those molecules ωB97M-V (7%) and CCSD(T) (5%) met our marks. The highest step of one atom's removal didn't predict the measured activation energies of eight whole etches of Si and SiO₂, and missed our mark. Three of those, all by halogens or their atoms, had a stage for which no path to a stable product was found, and the other five were off by 0.8 eV on average (about 80%). These checks, and any counts of repeated searches, are from calculations in our DFT code, another code. The quickest 26 of 28 steps that were searched afresh in both codes had the same sort of outcome, though in one a search found only a part of the path. Their r²SCAN+rVV10 barriers and other energies differed by a mean 0.018 eV (under 2%), and by at most 0.05 eV but for two reaction energies (0.13 and 0.28 eV), whose searches probably found different products. The other 2 weren't compared. RPBE has no dispersion term, so can put a state that dispersion binds, as it does a large adsorbed molecule, far too high. The methods' agreement is therefore also counted without it. A value “on a cluster” is a hybrid's on the slab, corrected to the named method on a cluster that is cut from it, and so isn't independent of that hybrid's."], "members": [{"member": "H₂O", "r²SCAN+rVV10": 0.85, "CCSD(T) on a cluster": 1.33, "HSE06-D3(BJ)": 1.02, "rev-vdW-DF2": 0.87, "RPBE": 2.19, "ωB97M-V on a cluster": 1.16}, {"member": "none", "r²SCAN+rVV10": 1.41, "CCSD(T) on a cluster": 1.68, "HSE06-D3(BJ)": 1.45, "rev-vdW-DF2": 1.35, "RPBE": 2.02, "ωB97M-V on a cluster": 1.56}], "agreement": {"margin": 0.03, "all methods but CCSD(T) on a cluster and RPBE and ωB97M-V on a cluster": {"on_each_member's_sign": {"agree": 2, "disagree": 0}, "on_each_pair's_order": {"agree": 1, "disagree": 0}}, "all methods": {"on_each_member's_sign": {"agree": 2, "disagree": 0}, "on_each_pair's_order": {"agree": 0, "disagree": 1}}, "HSE06-D3(BJ) against r²SCAN+rVV10": {"on_each_member's_sign": {"agree": 2, "disagree": 0}, "on_each_pair's_order": {"agree": 1, "disagree": 0}, "mean_difference": 0.105, "mean_absolute_difference_as_percent_of_the_mean_size": 9.3, "mean_absolute_difference_in_changes_between_members_as_percent_of_their_mean_size": 23.2}, "rev-vdW-DF2 against r²SCAN+rVV10": {"on_each_member's_sign": {"agree": 2, "disagree": 0}, "on_each_pair's_order": {"agree": 1, "disagree": 0}, "mean_difference": -0.02, "mean_absolute_difference_as_percent_of_the_mean_size": 3.5, "mean_absolute_difference_in_changes_between_members_as_percent_of_their_mean_size": 14.3}, "CCSD(T) on a cluster against r²SCAN+rVV10": {"on_each_member's_sign": {"agree": 2, "disagree": 0}, "on_each_pair's_order": {"agree": 1, "disagree": 0}, "mean_difference": 0.375, "mean_absolute_difference_as_percent_of_the_mean_size": 33.2, "mean_absolute_difference_in_changes_between_members_as_percent_of_their_mean_size": 37.5}, "RPBE against r²SCAN+rVV10": {"on_each_member's_sign": {"agree": 2, "disagree": 0}, "on_each_pair's_order": {"agree": 0, "disagree": 1}, "mean_difference": 0.975, "mean_absolute_difference_as_percent_of_the_mean_size": 86.3, "mean_absolute_difference_in_changes_between_members_as_percent_of_their_mean_size": 130.4}, "ωB97M-V on a cluster against r²SCAN+rVV10": {"on_each_member's_sign": {"agree": 2, "disagree": 0}, "on_each_pair's_order": {"agree": 1, "disagree": 0}, "mean_difference": 0.23, "mean_absolute_difference_as_percent_of_the_mean_size": 20.4, "mean_absolute_difference_in_changes_between_members_as_percent_of_their_mean_size": 28.6}}}, {"quantity": "the adsorption energy, in eV", "methods_and_checks": ["Plane-wave PAW DFT on slabs in VASP 6.6.1, with no zero-point terms. A learned potential proposed the structures, r²SCAN+rVV10 converged them, and any other method is a single point on those. Where 17 saddles from the same search were set against experiments, mostly for small molecules on silicon and metals, r²SCAN+rVV10's energy from the gas was off by 0.38 eV on average (70% of their mean size), and too low in 16. Against seven measured activation energies of eliminations from silanes, halodisilanes and germanes in the gas, r²SCAN+rVV10 with zero-point terms was off by 0.18 eV on average (8%), and missed our mark on the changes between like reactions (0.28 eV off, or about 100% of their mean size). On those molecules ωB97M-V (7%) and CCSD(T) (5%) met our marks. The highest step of one atom's removal didn't predict the measured activation energies of eight whole etches of Si and SiO₂, and missed our mark. Three of those, all by halogens or their atoms, had a stage for which no path to a stable product was found, and the other five were off by 0.8 eV on average (about 80%). These checks, and any counts of repeated searches, are from calculations in our DFT code, another code. The quickest 26 of 28 steps that were searched afresh in both codes had the same sort of outcome, though in one a search found only a part of the path. Their r²SCAN+rVV10 barriers and other energies differed by a mean 0.018 eV (under 2%), and by at most 0.05 eV but for two reaction energies (0.13 and 0.28 eV), whose searches probably found different products. The other 2 weren't compared. RPBE has no dispersion term, so can put a state that dispersion binds, as it does a large adsorbed molecule, far too high. The methods' agreement is therefore also counted without it. A value “on a cluster” is a hybrid's on the slab, corrected to the named method on a cluster that is cut from it, and so isn't independent of that hybrid's."], "members": [{"member": "H₂O", "r²SCAN+rVV10": -0.66, "CCSD(T) on a cluster": -0.5, "HSE06-D3(BJ)": -0.61, "rev-vdW-DF2": -0.59, "RPBE": 0.04, "ωB97M-V on a cluster": -0.55}, {"member": "none", "r²SCAN+rVV10": -0.15, "CCSD(T) on a cluster": -0.13, "HSE06-D3(BJ)": -0.15, "rev-vdW-DF2": -0.12, "RPBE": 0.33, "ωB97M-V on a cluster": -0.14}], "agreement": {"margin": 0.03, "all methods but CCSD(T) on a cluster and RPBE and ωB97M-V on a cluster": {"on_each_member's_sign": {"agree": 2, "disagree": 0}, "on_each_pair's_order": {"agree": 1, "disagree": 0}}, "all methods": {"on_each_member's_sign": {"agree": 0, "disagree": 2}, "on_each_pair's_order": {"agree": 1, "disagree": 0}}, "HSE06-D3(BJ) against r²SCAN+rVV10": {"on_each_member's_sign": {"agree": 2, "disagree": 0}, "on_each_pair's_order": {"agree": 1, "disagree": 0}, "mean_difference": 0.025, "mean_absolute_difference_as_percent_of_the_mean_size": 6.2, "mean_absolute_difference_in_changes_between_members_as_percent_of_their_mean_size": 9.8}, "rev-vdW-DF2 against r²SCAN+rVV10": {"on_each_member's_sign": {"agree": 2, "disagree": 0}, "on_each_pair's_order": {"agree": 1, "disagree": 0}, "mean_difference": 0.05, "mean_absolute_difference_as_percent_of_the_mean_size": 12.3, "mean_absolute_difference_in_changes_between_members_as_percent_of_their_mean_size": 7.8}, "CCSD(T) on a cluster against r²SCAN+rVV10": {"on_each_member's_sign": {"agree": 2, "disagree": 0}, "on_each_pair's_order": {"agree": 1, "disagree": 0}, "mean_difference": 0.09, "mean_absolute_difference_as_percent_of_the_mean_size": 22.2, "mean_absolute_difference_in_changes_between_members_as_percent_of_their_mean_size": 27.5}, "RPBE against r²SCAN+rVV10": {"on_each_member's_sign": {"agree": 0, "disagree": 2}, "on_each_pair's_order": {"agree": 1, "disagree": 0}, "mean_difference": 0.59, "mean_absolute_difference_as_percent_of_the_mean_size": 145.7, "mean_absolute_difference_in_changes_between_members_as_percent_of_their_mean_size": 43.1}, "ωB97M-V on a cluster against r²SCAN+rVV10": {"on_each_member's_sign": {"agree": 2, "disagree": 0}, "on_each_pair's_order": {"agree": 1, "disagree": 0}, "mean_difference": 0.06, "mean_absolute_difference_as_percent_of_the_mean_size": 14.8, "mean_absolute_difference_in_changes_between_members_as_percent_of_their_mean_size": 19.6}}}, {"quantity": "the reaction energy, in eV", "methods_and_checks": ["Plane-wave PAW DFT on slabs in VASP 6.6.1, with no zero-point terms. A learned potential proposed the structures, r²SCAN+rVV10 converged them, and any other method is a single point on those. Where 17 saddles from the same search were set against experiments, mostly for small molecules on silicon and metals, r²SCAN+rVV10's energy from the gas was off by 0.38 eV on average (70% of their mean size), and too low in 16. Against seven measured activation energies of eliminations from silanes, halodisilanes and germanes in the gas, r²SCAN+rVV10 with zero-point terms was off by 0.18 eV on average (8%), and missed our mark on the changes between like reactions (0.28 eV off, or about 100% of their mean size). On those molecules ωB97M-V (7%) and CCSD(T) (5%) met our marks. The highest step of one atom's removal didn't predict the measured activation energies of eight whole etches of Si and SiO₂, and missed our mark. Three of those, all by halogens or their atoms, had a stage for which no path to a stable product was found, and the other five were off by 0.8 eV on average (about 80%). These checks, and any counts of repeated searches, are from calculations in our DFT code, another code. The quickest 26 of 28 steps that were searched afresh in both codes had the same sort of outcome, though in one a search found only a part of the path. Their r²SCAN+rVV10 barriers and other energies differed by a mean 0.018 eV (under 2%), and by at most 0.05 eV but for two reaction energies (0.13 and 0.28 eV), whose searches probably found different products. The other 2 weren't compared. RPBE has no dispersion term, so can put a state that dispersion binds, as it does a large adsorbed molecule, far too high. The methods' agreement is therefore also counted without it. A value “on a cluster” is a hybrid's on the slab, corrected to the named method on a cluster that is cut from it, and so isn't independent of that hybrid's. A relay comes back unchanged, so it can't change this energy. Any differences here only show which forms of the surface and the product each case's search found."], "members": [{"member": "H₂O", "note": "It's to the lowest product found, which is at another bond or site than the path. The path's own is +0.81 eV in r²SCAN+rVV10.", "r²SCAN+rVV10": -0.02, "HSE06-D3(BJ)": -0.01, "rev-vdW-DF2": -0.03, "RPBE": 0.29}, {"member": "none", "note": "It's to the lowest product found, which is at another bond or site than the path. The path's own is +0.93 eV in r²SCAN+rVV10.", "r²SCAN+rVV10": -0.02, "HSE06-D3(BJ)": -0.01, "rev-vdW-DF2": -0.03, "RPBE": 0.29}], "agreement": {"margin": 0.03, "all methods but RPBE": {"on_each_member's_sign": {"agree": 0, "disagree": 0, "too_close_to_tell": 2}, "on_each_pair's_order": {"agree": 0, "disagree": 0, "too_close_to_tell": 1}}, "all methods": {"on_each_member's_sign": {"agree": 0, "disagree": 0, "too_close_to_tell": 2}, "on_each_pair's_order": {"agree": 0, "disagree": 0, "too_close_to_tell": 1}}, "HSE06-D3(BJ) against r²SCAN+rVV10": {"on_each_member's_sign": {"agree": 0, "disagree": 0, "too_close_to_tell": 2}, "on_each_pair's_order": {"agree": 0, "disagree": 0, "too_close_to_tell": 1}, "mean_difference": 0.01, "mean_absolute_difference_as_percent_of_the_mean_size": null, "mean_absolute_difference_in_changes_between_members_as_percent_of_their_mean_size": null}, "rev-vdW-DF2 against r²SCAN+rVV10": {"on_each_member's_sign": {"agree": 0, "disagree": 0, "too_close_to_tell": 2}, "on_each_pair's_order": {"agree": 0, "disagree": 0, "too_close_to_tell": 1}, "mean_difference": -0.01, "mean_absolute_difference_as_percent_of_the_mean_size": null, "mean_absolute_difference_in_changes_between_members_as_percent_of_their_mean_size": null}, "RPBE against r²SCAN+rVV10": {"on_each_member's_sign": {"agree": 0, "disagree": 0, "too_close_to_tell": 2}, "on_each_pair's_order": {"agree": 0, "disagree": 0, "too_close_to_tell": 1}, "mean_difference": 0.31, "mean_absolute_difference_as_percent_of_the_mean_size": null, "mean_absolute_difference_in_changes_between_members_as_percent_of_their_mean_size": null}}}]}